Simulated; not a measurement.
{"formula": "Ba2ErRuO6", "space_group": "Fm-3m", "property": "lattice thermal conductivity", "of": {"temperature_K": 600}, "method": {"name": "the phonons' Boltzmann equation with three-phonon, four-phonon and isotope scattering but none by spins, and wave-like tunnelling between branches, on forces from r²SCAN", "program": "Our DFT code, phono3py 4.13 and FourPhonon 1.3, with our own scripts for the force constants", "known_error": "In our test of r²SCAN near 300 K on 44 crystals that are bonded in three dimensions, it lay typically 13% above single crystals' measured values and 50% above polycrystals', and one in ten was off by a factor of 2. None of those was a metal or a magnet, or held hydrogen."}, "notes": ["The crystal is taken as perfectly ordered, and any mixing of its elements on one kind of site, as in a solid solution, would usually lower the conductivity, and greatly if their masses differ widely.", "The conductivity is a mean over directions, for the perfect lattice as it is at 0 K, whether or not that survives to this temperature.", "The force constants were fitted to the forces in 26 randomly displaced supercells, with Born charges found by perturbation theory in our DFT code with PBEsol+U, on the crystal as relaxed in that, with a U of 3.5 eV on Ru.", "The strongest bonds set the cubic forces' share, which says little of a loosely held atom.", "The carriers' medians are weighted by the heat that each mode carries, and that of the free path needn't be the product of the other two. These medians follow whichever modes still carry the heat, so more scattering can raise them.", "Branches are counted from the lowest at each wavevector.", "The phonons' mesh has 729 wavevectors, and a listed mode's share of the heat is that of all its equivalent wavevectors together. The modes nearest Γ also stand for the longer waves that the mesh misses, so their shares, and those of the lowest frequencies, depend on the mesh. The four-phonon rates are sampled at random, so the lifetime and share of a mode that is scattered mostly that way can be far off.", "Tunnelling between branches is in the conductivity, and is left out of the shares of the heat and of the medians.", "The 4f levels of Er, which scatter phonons and hold heat in a real crystal, are left out.", "The heat capacity and the diffusivity too are the vibrations' alone.", "Wavevectors q are in the reciprocal axes of the conventional cell.", "Our tests of these vibrations against measurement had no crystal with a partly filled 4f shell in the core.", "The remaining notes are on the crystal's structure and ground state.", "Er is calculated as trivalent, with its 4f electrons held in the core, so their moment and levels are left out. Its PAW file is pslibrary's, regenerated with an added f projector that was set by agreement with VASP.", "r²SCAN can choose the wrong magnetic order, or give one to a crystal that really has none."], "caution": "The crystal's structure or ground state is in some doubt; see the notes after the results.", "structure": {"cell": {"a": 8.313}, "sites": [["Ba", "8c", 0.25, 0.25, 0.25], ["Er", "4a", 0, 0, 0], ["Ru", "4b", 0.5, 0.5, 0.5], ["O", "24e", 0.2645, 0, 0]], "relaxed_in": "r²SCAN", "starting_structure": "a calculated one from the Materials Project"}, "values": {"conductivity_W_per_m_K": 3.5, "isotopically_pure_conductivity_W_per_m_K": 3.5, "conductivity_in_100_nm_grains_W_per_m_K": 2.8, "frequency_below_which_heat_is_carried_in_100_nm_grains_cm-1": {"50%": 112, "90%": 228}, "percent_of_heat_by_the_lowest_three_branches_in_100_nm_grains": 47, "lattice_thermal_diffusivity_mm2_per_s": 1.3, "isochoric_heat_capacity_MJ_per_m3_K": 2.73, "heat_carriers": {"median_free_path_nm": 8.2, "median_speed_km_per_s": 2.8, "median_lifetime_ps": 4.0, "percent_of_heat_capacity_that_carries_half_the_heat": 1.5}, "frequency_below_which_heat_is_carried_cm-1": {"50%": 78, "90%": 193}, "percent_of_heat_by_frequency_cm-1": {"0 to 50": 31, "50 to 100": 27, "100 to 150": 23, "150 to 200": 10, "200 to 250": 2, "250 to 300": 2, "300 to 350": 2, "over 350": 3}, "percent_of_heat_by_branch": {"1": 17, "2": 16, "3": 23, "4": 1, "5": 0, "6": 1, "7 to 30": 41}, "modes_that_carry_the_most_heat": [{"branch": 3, "at": "q = (1/9, 1/9, 1/9)", "equivalent_wavevectors": 8, "frequency_cm-1": 44, "speed_km_per_s": 5.5, "lifetime_ps": 16, "percent_of_heat": 9.2}, {"branch": 3, "at": "q = (2/9, 0, 0)", "equivalent_wavevectors": 6, "frequency_cm-1": 55, "speed_km_per_s": 5.6, "lifetime_ps": 12, "percent_of_heat": 5.2}, {"branch": 2, "at": "q = (1/9, 1/9, 1/9)", "equivalent_wavevectors": 8, "frequency_cm-1": 28, "speed_km_per_s": 3.4, "lifetime_ps": 21, "percent_of_heat": 4.5}, {"branch": 1, "at": "q = (1/9, 1/9, 1/9)", "equivalent_wavevectors": 8, "frequency_cm-1": 28, "speed_km_per_s": 3.4, "lifetime_ps": 21, "percent_of_heat": 4.5}, {"branch": 3, "at": "q = (1/3, 1/9, 1/9)", "equivalent_wavevectors": 24, "frequency_cm-1": 82, "speed_km_per_s": 4.2, "lifetime_ps": 5.8, "percent_of_heat": 4.0}, {"branch": 3, "at": "q = (2/9, 2/9, 0)", "equivalent_wavevectors": 12, "frequency_cm-1": 71, "speed_km_per_s": 4.8, "lifetime_ps": 6.6, "percent_of_heat": 3.3}, {"branch": 2, "at": "q = (1/3, 1/9, 1/9)", "equivalent_wavevectors": 24, "frequency_cm-1": 47, "speed_km_per_s": 2.8, "lifetime_ps": 7.8, "percent_of_heat": 2.4}, {"branch": 2, "at": "q = (2/9, 0, 0)", "equivalent_wavevectors": 6, "frequency_cm-1": 27, "speed_km_per_s": 2.9, "lifetime_ps": 20, "percent_of_heat": 2.2}], "heat_capacity_weighted_anharmonic_linewidth_percent_of_frequency": 4.0, "cubic_forces_at_classical_thermal_displacements_percent_of_harmonic": 22, "four_phonon_percent_of_heat_carrying_phonons_scattering": 22, "tunnelling_percent_of_conductivity": 11}, "ground_state": {"method": "r²SCAN", "program": "our DFT code", "energy_above_hull_meV_per_atom": 0, "magnetic_order_without_4f_moments": "antiferromagnetic"}, "notes_on_the_results": {"notes": ["The forces are those of the antiferromagnetic state that was calculated, at 0 K. Its spins then have less symmetry than the crystal, so the fit averages the force constants over their domains, and misses the harmonic forces by 1.7%. Heat that the spins carry is left out, and so is their scattering of phonons. That scattering would lower the lattice's part, above all where the spins are disordered. In our test at 300 K, MnF₂, MnO and MnTe, and NiO and Fe₂O₃ with a U, came out at 0.7 to 1.4 times their measured conductivities, but Cr₂O₃ at 3.4 times.", "The conductivity would be 31% higher without four-phonon scattering, and unchanged in the relaxation-time approximation.", "Our own correction for the longest sound waves, which phono3py's mesh samples poorly, gives 12% of the conductivity.", "The grains' walls are taken to scatter every phonon. The conductivity in grains includes 0.38 W/(m K) of tunnelling, which was calculated again with the walls' scattering added to the modes' widths.", "Tunnelling isn't calculated again for the mean values without four-phonon scattering and with one isotope of each element, but is held at 0.39 W/(m K).", "By the fitted force constants, the lowest optical mode at Γ is 88 cm⁻¹, with 100% of its kinetic energy on O; and the lowest mode of the waves that double the cell, at L, is 82 cm⁻¹, moving the atoms mostly across the wavevector, with 80% of its kinetic energy on Ba and 18% on Er. A mode can be low because its atoms are heavy, so these shares needn't show which atom is held most loosely.", "A separate calculation of its harmonic spectrum, by frozen waves, found no imaginary mode at its own wavevectors.", "The remaining notes are on the crystal's structure and ground state.", "Without a U, the gap in r²SCAN of a compound with moments on an open d shell can be several times too narrow.", "The ground state leaves out spin–orbit coupling, which is strong on Ru, and can change or remove the moments, and with them the order and any gap."]}, "run_times": {"this_property": ["Drawing of randomly displaced supercells: 1 s on 4 vCPUs (AMD EPYC).", "Our DFT code, r²SCAN single point, 30 runs (spin-polarised): from 17 s (60 atoms, 2×2×2 k-mesh) to 80 s (100 atoms, 2×2×2 k-mesh) on 16 vCPUs, summing to 20 min.", "Our DFT code, PBEsol+U single point, 2 runs (20 atoms, spin-polarised): 12 s (36 k-points) and 27 s (150 k-points) on 4 vCPUs (AMD EPYC).", "Our DFT code, PBEsol+U single point (20 atoms, 256 k-points, spin-polarised): 15 s on 16 vCPUs (AMD EPYC).", "Our DFT code, PBEsol+U relaxation (20 atoms, 64 k-points, spin-polarised, 6 steps): 33 s on 16 vCPUs (AMD EPYC).", "Our DFT code, PBEsol+U single point with band energies (20 atoms, 150 k-points, bands at 68 k-points, spin-polarised): 18 s on 16 vCPUs (AMD EPYC).", "Our DFT code, PBEsol+U single point with band energies (20 atoms, 150 k-points, bands at 12 k-points, spin-polarised): 34 s on 4 vCPUs (AMD EPYC).", "Our DFT code, PBEsol+U DFPT permittivity and Born charges with their ground state (20 atoms, 96 k-points, 384-point k-mesh for the field's response in a reduced basis, spin-polarised): 3.3 min on 16 vCPUs (AMD EPYC).", "phono3py and FourPhonon, phonon Boltzmann transport with three-phonon scattering and randomly sampled four-phonon processes, after a fit of force constants to given forces (10 atoms, 729 three-phonon q-points): 82 s on 16 vCPUs (Intel Xeon).", "Together these used 6.8 vCPU-hours."]}}